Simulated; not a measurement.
{"molecule": "CoF4", "what": "The cross section and rate for the ionisation of cobalt tetrafluoride by electrons, with its polarisability, in the gas", "formula": "CoF4", "about": "Each species is calculated as one molecule in vacuum, in its lowest form found. Molecules are chosen to fill series, and some have never been made.", "series": ["The ions of MF4, in the gas", "The ions of CoFₙ, in the gas"], "method": {"structure": "The lowest form found of the neutral, a sextet, from starts that the learned potential OrbMol-v2 proposed. It was relaxed in ωB97X-D3(BJ), in PySCF.", "cross_section": "The binary-encounter-Bethe (BEB) model of Kim and Rudd (Phys. Rev. A 50, 3954), a formula with no fitted constant, on the binding and kinetic energies of Hartree–Fock orbitals from PySCF 2.15.1. Those are in def2-TZVP. The level with the largest share (100%) of the orbital that ωB97X-D3(BJ)'s ion lacks is moved to ωB97M-V's vertical ionisation energy, as is any that lies above that, and the others keep Hartree–Fock's energies, which are often too deep. The rates depend strongly on those levels, so they're rougher than the peak. It's the total over all the ions that a collision gives, but leaves out excitation followed by autoionisation. Orbitals of like energies are listed together. Atoms beyond Ne have that basis uncontracted, and SBKJC core potentials, after Huo and Kim (Chem. Phys. Lett. 319, 576). Ionisation from those cores is left out.", "on_G₀W₀'s_levels": "The same sum, on ωB97X-D3(BJ)'s orbitals in that basis, with their binding energies from PySCF's G₀W₀ (density-fitted, by analytic continuation), and with no level moved. Each estimates a band of the photoelectron spectrum, without spin–orbit coupling, though beyond about 20 eV a real band often breaks up into satellites. Levels that DFT puts deeper than 40 eV only keep DFT's energies, and are marked so. A level's make-up is Löwdin's, in the free atoms' orbitals. Each spin has levels of its own, which only roughly stand for the ion's multiplets.", "dipole_and_polarisability": "ωB97M-V without its VV10 term, in PySCF, with all electrons in x2c-TZVPPall and diffuse functions. The polarisability is the electronic part alone, from the dipole in small static fields."}, "checks_against_measurements": ["On 1 measured peak cross section of a transition metal's compound, BEB on Hartree–Fock's levels is off by 0.30 Å² (2.0%), but that is too few to judge. BEB on G₀W₀'s levels is off by 9.7%.", "The rates, and the cross sections away from the peak, aren't checked.", "On 23 measured first photoelectron bands of transition metals' compounds (mostly closed shells), G₀W₀ is off by a mean of 0.25 eV (2.6%) and at most 0.7 eV, which passes the limit of 5% that was set beforehand. Their deeper levels aren't checked.", "On 16 measured polarisabilities (of hydrides, halides, three metallocenes and OsO4), ωB97M-V is off by a mean of 0.31 Å³ (3.6%), which passes the limit of 6% that was set beforehand, as do its trends. It had no case like this one, so this counts as unchecked."], "vertical_ionisation_energy_eV": {"ωB97M-V": 14.69, "PBE0-D3(BJ)": 14.4, "r²SCAN-D4": 14.12, "B2GP-PLYP-D3(BJ)": 15.1, "CCSD(T)": 14.87}, "Hartree–Fock_orbitals_[binding_eV,kinetic_eV,electrons]": [[17.5, 85.3, 3, "moved to the ionisation energy"], [18.7, 77.5, 3], [18.9, 103.4, 3], [19.2, 87.7, 7], [19.4, 72.9, 1], [19.5, 98.7, 3], [20.5, 84.5, 3], [22.1, 79.3, 1], [32.8, 244.6, 5], [43.2, 104.6, 4], [44.8, 108.4, 4], [86.2, 115.2, 3], [102.0, 120.7, 3], [131.2, 60.9, 1], [144.6, 62.8, 1], [716.8, 1013.5, 8]], "BEB_cross_section_Å²": {"15 eV": 0.0127, "20 eV": 0.34, "30 eV": 2.14, "50 eV": 4.36, "70 eV": 5.45, "100 eV": 6.08, "200 eV": 5.93, "500 eV": 4.15, "1000 eV": 2.72}, "its_peak": {"eV": 131, "Å²": 6.22}, "BEB_rate_coefficient_for_Maxwellian_electrons_m³_per_s": {"kT = 2 eV": {"value": 7e-18, "with_the_methods'_highest_and_lowest_ionisation_energies": [5.9e-18, 9e-18]}, "kT = 3 eV": {"value": 1.5e-16, "with_the_methods'_highest_and_lowest_ionisation_energies": [1.3e-16, 1.7e-16]}, "kT = 5 eV": {"value": 2.1e-15, "with_the_methods'_highest_and_lowest_ionisation_energies": [2e-15, 2.2e-15]}, "kT = 10 eV": {"value": 2e-14, "with_the_methods'_highest_and_lowest_ionisation_energies": [2e-14, 2.1e-14]}}, "on_G₀W₀'s_levels": {"G₀W₀_levels_[binding_eV,kinetic_eV,electrons,make-up]": [[14.8, 88.2, 3, "100% F 2p"], [15.0, 140.2, 3, "82% F 2p"], [15.8, 118.1, 2, "90% F 2p"], [15.9, 78.9, 3, "97% F 2p"], [16.1, 90.8, 3, "100% F 2p"], [16.6, 98.3, 2, "74% F 2p, 26% Co 3d"], [17.1, 82.8, 4, "95% F 2p"], [17.2, 117.8, 3, "64% F 2p, 33% Co 3d"], [18.5, 80.5, 1, "90% F 2p"], [20.6, 204.3, 5, "82% Co 3d"], [36.5, 107.2, 4, "94% F 2s"], [37.6, 109.1, 4, "94% F 2s"], [74.0, 114.2, 3, "99% Co 3p", "DFT's"], [80.0, 117.2, 3, "100% Co 3p", "DFT's"], [112.4, 60.2, 1, "99% Co 3s", "DFT's"], [118.0, 61.3, 1, "99% Co 3s", "DFT's"], [675.1, 1012.9, 8, "100% F 1s", "DFT's"]], "BEB_cross_section_Å²": {"15 eV": 0.00774, "20 eV": 0.986, "30 eV": 3.3, "50 eV": 5.91, "70 eV": 7.1, "100 eV": 7.77, "200 eV": 7.44, "500 eV": 5.16, "1000 eV": 3.37}, "its_peak": {"eV": 124, "Å²": 7.87}, "BEB_rate_coefficient_for_Maxwellian_electrons_m³_per_s": {"kT = 2 eV": 1.7e-17, "kT = 3 eV": 3.1e-16, "kT = 5 eV": 3.8e-15, "kT = 10 eV": 3.1e-14}, "agreement": "Its first level, at 14.83 eV, is 1% above ωB97M-V's vertical ionisation energy. Its peak is 27% above that on Hartree–Fock's levels, and its rate at kT = 3 eV is 113% above theirs."}, "in_ωB97M-V": {"dipole_moment_D": 0.0, "mean_polarisability_Å³": 5.8}, "atoms_in_ωB97X-D3(BJ)_Å": "Co 0.000 0.000 0.000; F -0.334 1.321 -1.045; F -0.821 0.228 1.491; F 1.691 -0.087 0.287; F -0.534 -1.459 -0.731", "run_times": ["ωB97X-D3(BJ) relaxations of a neutral species, with its vibrations, and its single points in four functionals and with spin–orbit coupling, and its ions at that structure, its Hartree–Fock orbitals and its dipole in small fields, in PySCF (5 atoms): 1,203 s on 4 vCPUs (AMD EPYC).", "ωB97X-D3(BJ) single points of a neutral and its cation, with the neutral's Hartree–Fock orbitals and G0W0 levels, in PySCF (5 atoms): 76 s on 4 vCPUs (AMD EPYC)."]}